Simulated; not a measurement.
{"formula": "Nb2OsPtSn2", "space_group": "I-42d", "property": "refractive index and optical absorption", "method": {"name": "r²SCAN by independent particles, moved to HSE06's gap, without excitons, local fields, phonons or spin–orbit coupling", "program": "dft", "known_error": "In our tests on 54 crystals with direct gaps over 1.2 eV, it missed the refractive index measured below the gap by 3% on average, while Abbe numbers were about a quarter too high, and absorption near the edge was often only half the measured."}, "notes": ["If p, d or f levels of Os and Pt form a band edge, spin–orbit coupling mixes them, which can brighten a weak or forbidden transition, though not one that parity forbids.", "The onsets share the error of HSE06's gap. In our tests on 13 compounds of Ru, Rh or Os without moments, to which it gave under 2.3 eV, HSE06's gap was always wider than the measured one, by 0.35 eV on average.", "The remaining notes are on the crystal's structure and ground state.", "In an intermetallic compound, boride, carbide or silicide of a transition metal, the gap in r²SCAN can be too wide as well as too narrow."], "values": {"refractive_index_at_long_wavelengths": 4.36, "electronic_permittivity": 19.0, "refractive_index_at_589_nm": 6.62, "refractive_index_at_589_nm_by_polarisation": {"across c": 6.65, "along c": 6.57}, "birefringence_at_long_wavelengths": 0.008, "birefringence_at_589_nm": 0.089, "abbe_number": null, "onset_of_direct_absorption_at_1_per_μm_eV": 1.72, "onset_above_band_gap_eV": 0.67, "onset_of_direct_absorption_at_10_per_μm_eV": 1.84, "direct_absorption_at_589_nm_per_μm": 30, "efficiency_of_an_ideal_solar_cell_0.5_μm_thick_by_direct_absorption_percent": 16.1}, "structure": {"cell": {"a": 6.234, "c": 12.439}, "sites": [["Nb", "8d", 0.2405, 0.25, 0.125], ["Os", "4a", 0, 0, 0], ["Pt", "4b", 0, 0, 0.5], ["Sn", "8d", 0.7499, 0.25, 0.125]], "relaxed_in": "r²SCAN", "starting_structure": "a calculated one from the Open Quantum Materials Database"}, "ground_state": {"method": "r²SCAN", "program": "dft", "energy_above_hull_meV_per_atom": 0, "magnetic_order": "none"}, "notes_on_the_results": {"notes": ["Every transition is moved up by 0.44 eV, which makes the least direct gap 1.25 eV, as in HSE06. The band gap in HSE06 is 1.04 eV, and without phonons nothing is absorbed between the two.", "The transition across r²SCAN's least direct gap, at Γ, is weak: its Kane energy 2|p|²/m is 0.13 eV, as a mean over polarisations (0.00 across c and 0.39 along c). The first transition at that point whose mean Kane energy is 1 eV or more lies 0.55 eV higher.", "Direct absorption that is under 1 per μm, but can still matter in a thick piece, begins at the least direct gap of 1.25 eV.", "The polarisations' onsets lie close together: their spread, from where one reaches 1 per μm to where all do, is 0.02 eV.", "Up to 8 eV, the mean ε₂, smoothed by 0.1 eV, has peaks of 34 at 2.3 eV and 19 at 4.9 eV.", "Light of 589 nm lies above the direct gap, so the index there is the real part of a complex one, which we haven't tested and which can change fast with the wavelength. The mean index doesn't rise from 656 nm to 486, where it is 6.07 and 4.66, so it has no Abbe number.", "Sunlight (AM1.5G) offers 46.0 mA/cm² above the band gap of 1.04 eV, of which a film 500 nm thick on a mirror, with no reflection at its front, absorbs 23.9 by direct transitions. With only the radiative loss of a perfect absorber with that gap, a film's efficiency would be 16.1%."]}, "run_times": {"this_property": ["HSE06 single point with band energies (12 atoms, 75 k-points, bands at 4 k-points): 71 s on 16 vCPUs (Intel Xeon).", "r²SCAN single point with independent-particle optics (12 atoms, 147 k-points, 175 bands, k·p interpolation between the k-points): 67 s on 4 vCPUs (AMD EPYC).", "r²SCAN single point with independent-particle optics (12 atoms, 147 k-points, 1 k-point for the optics, 58 empty bands): 21 s on 4 vCPUs (AMD EPYC).", "Together these used 25 vCPU-minutes."]}}